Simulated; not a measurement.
{"formula": "K2Ni2PuS4", "space_group": "C2/m", "property": "altermagnetism and spin splitting", "method": {"name": "r²SCAN", "program": "dft", "known_error": "Its classing of a given order agreed with a second analysis for all 137 antiferromagnets in our tests, so it is as sure as the calculated order and structure."}, "notes": ["These values belong to the calculated collinear order, which may well not be the real one, and another order would have others.", "In the calculated order, spins are parallel out to 2.66 Å, and opposed in all of the Ni–Pu pairs at 3.33 Å and in none of the Ni–Ni pairs at 3.91 Å. The real crystal's pattern can be another.", "The values leave out spin–orbit coupling.", "The remaining notes are on the crystal's structure and ground state.", "A partly filled 5f shell has several states in r²SCAN, and a calculation can end in one that is up to 0.1 eV per atom above the lowest, with another gap and another ranking of the magnetic orders. In our tests, r²SCAN's volumes for metals with moments on plutonium ran from 6% too small to 10% too large.", "The moments on plutonium are the spins alone, without the orbital moment, which opposes the spin and is usually as large or larger. The real moments on plutonium, and their order, may be quite different, and in many such metals they vanish. With five 5f electrons plutonium's real moment is about 1 μB at most, and with six it is zero, so a larger spin here doesn't mean a larger real moment.", "DFT can miss strong correlation in the 5f bands of plutonium, so the real states at the Fermi level may be quite different.", "r²SCAN can give a metal moments that are too large, or that the real one lacks, and can choose the wrong order."], "caution": "The crystal's structure or ground state is in some doubt; see the notes after the results.", "structure": {"cell": {"a": 14.364, "b": 3.906, "c": 7.558, "beta": 110.3}, "sites": [["K", "4i", 0.1322, 0, 0.5569], ["Ni", "4i", 0.3148, 0, 0.0126], ["Pu", "2a", 0, 0, 0], ["S", "4i", 0.2026, 0, 0.1649], ["S", "4i", 0.4737, 0, 0.2308]], "relaxed_in": "r²SCAN", "starting_structure": "a calculated one from the Alexandria database"}, "values": {"is_altermagnet": false, "largest_spin_moment_within_a_sphere_μB": 4.48}, "ground_state": {"method": "r²SCAN", "program": "dft", "energy_above_hull_meV_per_atom": 33, "magnetic_order": "antiferromagnetic", "kind_of_order_is_decided_in_this_method": false}, "notes_on_the_results": {"notes": ["It isn't an altermagnet, since a translation takes one spin's atoms to the other's, which makes the two spins' bands the same at every k-point. None of the orders that were searched is one.", "The remaining notes are on the crystal's structure and ground state.", "The magnetic order is undecided, since the lowest states are too close to rank with confidence."]}}